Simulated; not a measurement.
{"fragment": "cyclo[CH2CH2CH2CH2CH2CH2CHCH]", "formula": "C8H14", "face": "Rh(111)", "about": "Part of a network of reactions for the thermal atomic layer deposition of Rh on itself. The slab was cut from the crystal at rev-vdW-DF2's lattice (a = 3.811 Å), and is 6.6 Å thick, with its lowest 50% of atoms held. In rev-vdW-DF2's tests of this slab with Cl, CO and an adatom, a finer k-mesh than the energies' moved an energy of adsorption by up to 0.01 eV (0.6%), a wider cell (where the site was the same) by 0.04 eV (2.1%), and more held layers by 0.06 eV (3.0%), where the percentages are of those energies' mean size. The clean slab has no moment in rev-vdW-DF2, but r²SCAN+rVV10 has a magnetic state that is 3 meV an atom lower, which isn't used.", "method": "Plane-wave PAW DFT. rev-vdW-DF2 made the structures and vibrations, from starts that learned potentials proposed, and r²SCAN+rVV10, optB88-vdW and RPBE are single points on those structures. optB88-vdW is close kin to rev-vdW-DF2, so their agreement shows little, and RPBE has no dispersion, so it binds large fragments too weakly. A star marks what is adsorbed. Each fragment is alone in its cell on a clean face, where a film that grows is crowded and rough. Energies are electronic, with no zero-point energy unless they say so. The slab is Rh64, with its lowest 32 atoms held, in a cell of 1.01 nm² by 25 Å, with a dipole correction. Its k-mesh is 2×2 shifted for structures and 3×3 shifted for energies, which are extrapolated from a Gaussian smearing of 0.2 eV. Each energy had a search for lower electronic states. rev-vdW-DF2's also tested for a magnet, and the other methods have spin only where it found one. Free molecules and solids were relaxed in rev-vdW-DF2 too, in cells and meshes of their own, and each method has one cutoff for them and the slab. Atoms count as bonded within 1.22 times the sum of their covalent radii plus 0.1 Å, and hollows of different stacking aren't told apart. Wavenumbers are with the slab held still, so by the reduced mass the stretch of a bond to one of its atoms is too low, by up to about half where that atom is much the lighter.", "search": "The learned potential PET-MAD relaxed 112 starts, which were made by docking it at random sites. It then tried 96 changes to the lowest. Another learned potential relaxed 144 more starts. DFT relaxed 3 of the proposed structures.", "known_errors": ["Against 9 binding energies of H, O and small molecules on Ru, Rh and Ir, derived from measurements, the mean absolute error was 0.33 eV (29% of the mean size) in rev-vdW-DF2, 0.49 (43%) in r²SCAN+rVV10, 0.33 (29%) in optB88-vdW and 0.29 (25%) in RPBE. In rev-vdW-DF2, all of them were too strong. RPBE's error is mostly that of NH₃ and two alkanes, which it binds too weakly or not at all. In rev-vdW-DF2, 7 differences between them of over 0.2 eV (0.61 on average) were 25% off, and 100% had the right sign. So rev-vdW-DF2 missed our pass mark (0.2 eV and 25%, with differences under 50% off and 85% right in sign). Trends between faces are barely tested. No measured case had a halogen, a precursor or a large ligand, or was on Mo or a compound.", "A random 75 early fragments were searched again, about three times as hard and from another seed. In rev-vdW-DF2 that found a state over 0.1 eV lower (3% of a mean formation energy) in 6 of them, by at most 0.8 eV. The larger ones among them had had about 50 to 65 starts on PET-MAD, where later ones have 112."], "adsorption_energy_eV": {"reaction": "cyclo[CH2CH2CH2CH2CH2CH2CHCH](g) → cyclo[CH2CH2CH2CH2CH2CH2CHCH]*", "rev-vdW-DF2": -1.69, "r²SCAN+rVV10": -2.05, "optB88-vdW": -1.72, "RPBE": -0.27, "range": "1.78 eV, 124% of their mean size (0.36 eV without RPBE)", "signs": "agree"}, "formation_energy_eV": {"reaction": "8 CH4(g) → cyclo[CH2CH2CH2CH2CH2CH2CHCH]* + 9 H2(g)", "rev-vdW-DF2": 5.17, "r²SCAN+rVV10": 5.68, "optB88-vdW": 5.11, "RPBE": 7.8, "range": "2.69 eV, 45% of their mean size (0.57 eV without RPBE)", "signs": "agree"}, "desorption": {"about": "Whole, by detailed balance with an ideal gas, assuming that every collision sticks with no barrier, on 15 sites a nm². It may react sooner. The adsorbate's atoms vibrate harmonically on a rigid slab, with imaginary modes and those under 50 cm⁻¹ raised to that, which understates the entropy of what is loosely bound.", "°C": [200, 300, 400], "rev-vdW-DF2_zero_point_change_on_adsorbing_eV": -0.01, "free_energy_of_adsorption_at_10_Pa_eV": {"rev-vdW-DF2": [-0.34, -0.07, 0.21], "r²SCAN+rVV10": [-0.71, -0.43, -0.15], "optB88-vdW": [-0.37, -0.09, 0.18]}, "log10_rate_constant_per_s": {"rev-vdW-DF2": [0.2, 3.3, 5.4], "r²SCAN+rVV10": [-3.6, 0.1, 2.6], "optB88-vdW": [-0.1, 3.0, 5.2], "range": [3.8, 3.2, 2.8]}, "unbound_at_this_structure_or_too_weakly_bound_for_a_rate_in": ["RPBE"]}, "in_rev-vdW-DF2": {"bonded": "C to 1 Rh (×2)", "bonds_to_the_slab_Å": {"C1–Rh(s)": [2.18], "C3–Rh(s)": [2.17]}, "own_bonds_Å": {"C1–C3": 1.42, "C3–C5": 1.5, "C5–C8": 1.54, "C8–C11": 1.53, "C11–C14": 1.54, "C14–C17": 1.54, "C1–C20": 1.51, "C17–C20": 1.54}, "bader_charge_e": 0.01, "bader_charges_e": {"C1": -0.08, "C3": -0.09, "C5": 0.03, "C8": 0.05, "C11": 0.04, "C14": 0.04, "C17": 0.05, "C20": 0.03}, "work_function_eV": {"clean": 5.43, "with_it": 4.34}, "d_band_centre_of_the_bonded_atoms_when_clean_eV": -1.77, "largest_move_of_a_slab_atom_Å": 0.25, "wavenumbers_cm-1": "32 41 51 118 125 136 179 225 262 286 351 407 444 504 512 574 725 749 794 813 843 861 880 927 959 966 973 996 1043 1071 1099 1112 1149 1187 1201 1209 1239 1260 1273 1288 1316 1322 1332 1342 1347 1381 1412 1420 1430 1434 1440 1445 2713 2806 2909 2915 2923 2923 2930 2935 2952 2960 2961 2969 2971 2978", "poses_and_their_eV_above_it_on_the_structures_mesh": [["C to 1 Rh (×2)", 0.0], ["C to 1 Rh (×2)", 0.11]], "structure_Å": "C1 0.00 0.00 2.33; H2 -0.92 -0.59 2.46; C3 1.22 -0.72 2.28; H4 1.15 -1.82 2.39; C5 2.50 -0.14 2.82; H6 3.39 -0.52 2.24; H7 2.52 0.95 2.71; C8 2.72 -0.55 4.29; H9 3.61 -0.01 4.66; H10 2.96 -1.62 4.33; C11 1.52 -0.26 5.21; H12 0.69 -0.93 4.95; H13 1.83 -0.54 6.23; C14 1.01 1.20 5.21; H15 0.80 1.49 6.25; H16 1.81 1.88 4.88; C17 -0.26 1.47 4.40; H18 -0.62 2.49 4.65; H19 -1.06 0.78 4.72; C20 -0.11 1.41 2.87; H21 -1.00 1.89 2.41; H22 0.76 2.02 2.56; Rh(s) 0.61 -0.25 0.25"}, "run_times": ["a search for a fragment's poses with the learned potential PET-MAD (86 atoms): 786 s on 16 vCPUs (AMD EPYC).", "relaxations with a learned potential, and not DFT (86 atoms): 34 s on one shared H100.", "rev-vdW-DF2 relaxation of a slab, 4 runs (64 to 86 atoms): 27 to 253 s each on 16 vCPUs (AMD EPYC).", "rev-vdW-DF2 single point on a slab, with a search for lower electronic states, 3 runs (64 to 86 atoms): 18 to 311 s each on 16 vCPUs (AMD EPYC).", "r²SCAN+rVV10 single point on a slab, with a search for lower electronic states, 2 runs (64 to 86 atoms): 101 to 275 s each on 16 vCPUs (AMD EPYC).", "optB88-vdW single point on a slab, with a search for lower electronic states, 2 runs (64 to 86 atoms): 40 to 70 s each on 16 vCPUs (AMD EPYC).", "RPBE single point on a slab, with a search for lower electronic states, 2 runs (64 to 86 atoms): 29 to 66 s each on 16 vCPUs (AMD EPYC).", "rev-vdW-DF2 force constants of an adsorbate by finite differences in the DFT code, 4 runs (86 atoms): 447 to 718 s each on 16 vCPUs (AMD EPYC)."]}